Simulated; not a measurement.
{"formula": "Mg5In4Sn", "space_group": "P4/mmm", "property": "Bader charges", "method": {"name": "r²SCAN, with Bader's analysis of the density", "program": "our DFT code", "known_error": "In our tests on over 100 crystals, our DFT code's and VASP's mean charges of an element differed by 0.01 e in the median, and by about 0.3 e at most, in perchlorates, where our DFT code's match a calculation with all the electrons."}, "notes": ["A Bader charge is not an oxidation state: in a salt it's usually smaller, and in an alloy it also counts how the atoms share the space.", "Our own script averages the atoms' charges, and gives any maximum of the density on a bond between two like atoms of a non-metal or metalloid to those atoms.", "Electrons between the atoms, as in an electride, count as an atom's unless the density has a maximum there.", "The values leave out spin–orbit coupling."], "structure": {"cell": {"a": 3.235, "c": 21.814}, "sites": [["Mg", "1a", 0, 0, 0], ["Mg", "2g", 0, 0, 0.1998], ["Mg", "2g", 0, 0, 0.3987], ["In", "2h", 0.5, 0.5, 0.0999], ["In", "2h", 0.5, 0.5, 0.2995], ["Sn", "1d", 0.5, 0.5, 0.5]], "relaxed_in": "r²SCAN", "starting_structure": "a calculated one from the Alexandria database"}, "values": {"mean_charges_e": {"Mg": 1.43, "In": -1.43, "Sn": -1.42}, "mean_basin_volumes_Å3": {"Mg": 8.2, "In": 37.4, "Sn": 37.9}}, "ground_state": {"method": "r²SCAN", "program": "our DFT code", "energy_above_hull_meV_per_atom": 38, "magnetic_order": "none"}, "run_times": {"this_property": ["Our DFT code, r²SCAN single point with Bader charges (10 atoms, 484 k-points): 24 s on 4 vCPUs (AMD EPYC)."]}}